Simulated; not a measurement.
{"formula": "CuAuZn3", "space_group": "Cmcm", "property": "electric field gradients and quadrupole couplings", "method": {"name": "r²SCAN", "program": "dft", "known_error": "These runs use's own PAW data, which differ from the ground state's."}, "notes": ["The gradients are for atoms at rest. Vzz is the tensor's principal value of largest size. A coupling is the size of eQVzz/h, for the isotope's tabulated quadrupole moment Q (Stone, IAEA, INDC(NDS)-0833, 2021). A site's number counts its element's sites in the structure's order.", "Spin–orbit coupling is left out, which can move the gradients at and beside Au. In our tests it moved some heavy elements' by next to nothing, and Bi's in Bi₂Se₃ by over half."], "caution": "Some of these results are doubtful; see the notes after them.", "structure": {"cell": {"a": 3.877, "b": 18.671, "c": 3.894}, "sites": [["Cu", "4c", 0, 0.1478, 0.25], ["Au", "4c", 0, 0.3485, 0.25], ["Zn", "4c", 0, 0.5508, 0.25], ["Zn", "4c", 0, 0.75, 0.25], ["Zn", "4c", 0, 0.9509, 0.25]], "relaxed_in": "r²SCAN", "starting_structure": "a calculated one from the Alexandria database"}, "values": {"sites": {"Cu": {"Vzz_1e21_V_per_m2": 2.56, "asymmetry": 0.02, "isotope": "63Cu", "quadrupole_coupling_size_MHz": 13.6, "highest_NQR_line_MHz": 6.81}, "Au": {"Vzz_1e21_V_per_m2": 3.5, "asymmetry": 0.05, "Vzz_axis": "along b", "isotope": "197Au", "quadrupole_coupling_size_MHz": 46.3, "highest_NQR_line_MHz": 23.1}, "Zn1": {"Vzz_1e21_V_per_m2": null}, "Zn2": {"Vzz_1e21_V_per_m2": -1.07, "asymmetry": 0.05, "isotope": "67Zn", "quadrupole_coupling_size_MHz": 3.15, "highest_NQR_line_MHz": 0.944}, "Zn3": {"Vzz_1e21_V_per_m2": -0.75, "asymmetry": 0.15, "isotope": "67Zn", "quadrupole_coupling_size_MHz": 2.21, "highest_NQR_line_MHz": 0.661}}}, "ground_state": {"method": "r²SCAN", "program": "dft", "energy_above_hull_meV_per_atom": 39, "magnetic_order": "none"}, "notes_on_the_results": {"notes": ["In 10²¹ V/m², Vzz comes out as −0.1 (asymmetry 0.54) at Zn1. That isn't given as a value, since it changes much with the k-points.", "At Au, a coarser mesh of k-points changes the gradient by 7%.", "By Löwdin's projections in the DFT code, Au's d orbitals hold 9.76 electrons, and dxy + dx²−y² − (dxz + dyz)/2 − dz² is 0.00, with z along the axis of Vzz. These counts move charge from anions to cations, so they compare only between sites with like neighbours, and to about 0.03 electron. A positive imbalance makes Vzz more positive, but uneven p orbitals, which aren't counted, often outweigh it.", "The gradient at Au is less sure than the known error says. Those of linear gold(I) were 11 to 38% too small, and those of square-planar gold(III) up to 1.9 mm/s off, most of all where the measured one is near zero.", "At Cu, Zn2 and Zn3, a coarser mesh of k-points may change the gradient by up to a quarter, or by 0.04 × 10²¹ V/m² where it is small."]}, "run_times": {"this_property": ["r²SCAN single point with electric field gradients (10 atoms, 2,700 k-points): 2.5 min on 4 vCPUs (Intel Xeon).", "r²SCAN single point with electric field gradients on a coarser k-mesh as a check (10 atoms, 1,280 k-points): 42 s on 4 vCPUs (Intel Xeon).", "r²SCAN single point (10 atoms, 640 k-points): 58 s on 4 vCPUs (AMD EPYC).", "Together these used 17 vCPU-minutes."]}}